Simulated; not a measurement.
{"formula": "Mg4Pt2AlGe", "space_group": "P-6m2", "property": "relaxed structure and formation energy", "method": {"name": "r²SCAN", "program": "dft", "known_error": "On alloys and other crystals with few anions or none in our tests, it missed measured formation enthalpies by 0.05 eV per atom and volumes by 1.5% on average. Its competing phases and elements may have used any of our builds. Put on one zero, their energies agreed within 0.13 meV per atom in nine of ten, but about one magnetic run in fifty ended in another state."}, "notes": ["A learned potential took the relaxation's first steps, and DFT finished it. No distortion of lower symmetry was looked for, except any that an order of spins or orbitals brings, so the crystal may be unstable against one.", "The values with spin–orbit coupling rest on a further run, with no atom moved. All the others leave it out.", "The hull is built from a list of measured and predicted phases of these elements, in the same method. Most of those were relaxed by a learned potential and then loosely by DFT, which in a few left the potential's cell as it was.", "In our tests the cohesive energies of 22 transition metals missed by 0.4 eV per atom on average, and a compound carries its elements' errors in proportion.", "The states at the Fermi level are averaged over about 0.1 eV.", "A label such as Mg1 counts that element's sites, in the structure's order.", "The formation energy is relative to hcp Mg, fcc Pt, fcc Al and diamond Ge.", "Our list of phases has no other structure of this formula, so none was compared."], "values": {"formation_energy_eV_per_atom": -0.701, "energy_above_hull_meV_per_atom": 14, "cohesive_energy_eV_per_atom": 3.91, "band_gap_eV": 0.0, "states_at_fermi_level_per_eV_per_atom": 0.15, "unenhanced_sommerfeld_coefficient_mJ_per_K2_per_mol_of_atoms": 0.35, "density_g_per_cm3": 6.91, "volume_Å3_per_atom": 17.64, "magnetic_order": "none", "formation_energy_with_spin_orbit_eV_per_atom": -0.692, "band_gap_with_spin_orbit_eV": 0.0, "states_at_fermi_level_with_spin_orbit_per_eV_per_atom": 0.15, "dimensions_of_bonding": 3, "is_polar": false, "nearest_neighbours_Å": {"Pt–Al": 2.52, "Pt–Ge": 2.52, "Mg–Mg": 2.81, "Mg–Pt": 2.82}, "neighbours": {"Mg1": "4 Pt (1 at 2.82 and 3 at 2.91 Å), 4 Mg (3 at 2.89 and 1 at 2.92 Å) and 3 Ge at 2.91 Å", "Mg2": "4 Mg (1 at 2.81 and 3 at 2.89 Å), 4 Pt (1 at 2.87 and 3 at 2.89 Å) and 3 Al at 2.89 Å", "Pt1": "3 Al at 2.52 Å and 8 Mg (2 at 2.82 and 6 at 2.89 Å)", "Pt2": "3 Ge at 2.52 Å and 8 Mg (2 at 2.87 and 6 at 2.91 Å)", "Al": "3 Pt at 2.52 Å and 6 Mg at 2.89 Å", "Ge": "3 Pt at 2.52 Å and 6 Mg at 2.91 Å"}, "lowest_mixture_of_other_formulas": [{"formula": "Mg3Pt2Al", "space_group": "Fd-3m", "share_of_atoms": 0.417, "formation_energy_eV_per_atom": -0.853}, {"formula": "Mg2Ge", "space_group": "Fm-3m", "share_of_atoms": 0.292, "formation_energy_eV_per_atom": -0.351, "structure_is_from": "the Materials Project"}, {"formula": "Mg2Pt3Al2", "space_group": "R-3m", "share_of_atoms": 0.194, "formation_energy_eV_per_atom": -0.999, "structure_is_from": "Alexandria"}, {"formula": "Mg3Pt2Ge2", "space_group": "Pbcm", "share_of_atoms": 0.097, "formation_energy_eV_per_atom": -0.648, "structure_is_by_analogy": true}], "energy_above_that_mixture_meV_per_atom": 14}, "structure": {"cell": {"a": 4.365, "c": 8.551}, "sites": [["Mg", "2g", 0, 0, 0.3293], ["Mg", "2h", "1/3", "2/3", 0.1644], ["Pt", "1a", 0, 0, 0], ["Pt", "1d", "1/3", "2/3", 0.5], ["Al", "1e", "2/3", "1/3", 0], ["Ge", "1f", "2/3", "1/3", 0.5]], "relaxed_in": "r²SCAN", "before_relaxation": {"source": "a calculated one from the Open Quantum Materials Database", "space_group": "P-6m2", "cell": {"a": 4.402, "c": 8.573}, "sites": [["Mg", "2g", 0, 0, 0.3285], ["Mg", "2h", "1/3", "2/3", 0.1652], ["Pt", "1a", 0, 0, 0], ["Pt", "1d", "1/3", "2/3", 0.5], ["Al", "1e", "2/3", "1/3", 0], ["Ge", "1f", "2/3", "1/3", 0.5]]}}, "notes_on_the_results": {"notes": ["No moments survive from a start with parallel spins."]}, "run_times": {"relaxation_and_ground_state": ["The learned potential PET-MAD, first guess at the structure, which DFT may not use (8 atoms): 12 s on 4 vCPUs (AMD EPYC).", "r²SCAN single point, 4 runs (8 atoms): from 9 s (75 k-points, spin-polarised) to 15 s (726 k-points) on 4 vCPUs (AMD EPYC), summing to 44 s.", "r²SCAN relaxation (8 atoms, 405 k-points, 5 steps): 19 s on 4 vCPUs (AMD EPYC).", "r²SCAN relaxation (8 atoms, 726 k-points, 4 steps): 7 s on 16 vCPUs (AMD EPYC).", "r²SCAN single point with band energies (8 atoms, 405 k-points, bands at 147 k-points): 26 s on 4 vCPUs (AMD EPYC).", "r²SCAN single point with density of states (8 atoms, 196 k-points, 1,568-point k-mesh for the density of states): 20 s on 4 vCPUs (AMD EPYC).", "r²SCAN+SOC single point with density of states (8 atoms, 196 k-points, 1,568-point k-mesh for the density of states): 16 s on 16 vCPUs (AMD EPYC).", "Together these used 14 vCPU-minutes."]}}